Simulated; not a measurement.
{"property": "formation energy and charge levels of a defect in a 2D semiconductor or insulator", "host": "monolayer WS₂ (2H)", "formula": "WS2", "defect": "Mo on a site of W beside a vacancy on a site of S", "symbol": "Mo_W–v_S", "series": ["Atoms on a site of W, beside a vacancy on a site of S, in monolayer WS₂, with what is put in changing", "Monolayers with Mo on the site of a cation beside a vacancy on the site of an anion, with the host changing"], "method": "Plane-wave PAW DFT in our DFT code, on a free-standing monolayer that repeats only in its plane, with no symmetry and no vibrations. r²SCAN+rVV10 made 62 rough relaxations in a cell of 48 sites at one k-point, from different sites, remade bonds, random moves and net spins, and from the lowest neutral shapes among 120 relaxations in the learned potential PET-MAD and in another. r²SCAN+rVV10 relaxed the lowest few at each charge in the main cell of 108 sites at Γ, and HSE06, which has no dispersion here, relaxed the lowest few of those, and each charge's shape at the next. r²SCAN+rVV10 also tried HSE06's lowest. rev-vdW-DF2 relaxed only r²SCAN+rVV10's lowest, or failing that HSE06's. Each of these three functionals has its own lattice, which is held. Forces were brought under 0.025 eV/Å. The charges from −2 to +2 were tried. The screened hybrid is a single point on HSE06's structure. It is r²SCAN with a share of exact exchange that follows the sheet's calculated screening, from 7% at short range to 100% at long range. Spin–orbit coupling is only in the values that name it, which are single points with any moment along the normal. Each listed charge's lowest state in the main cell was tested by our DFT code's search for lower electronic states. A charged cell is corrected to a lone defect by our own form of the dielectric-slab correction (after Komsa and others, Phys. Rev. X 4, 031044), with r²SCAN+rVV10's static polarisabilities and the far atoms' potentials. The large cell has 243 sites.", "lab_check_and_known_error": "This kind missed its lab check for levels, sites and ionisation energies, and passed it for the type of doping. The levels were measured by tunnelling in Mo and W dichalcogenides on substrates, while these sheets are free, and are themselves uncertain by 0.1 to 0.35 eV. With spin–orbit shifts added, HSE06's one-electron levels missed 21 measured depths by 0.30 eV on average (14% of the gap, against a mark of 10%), mostly by being shallower, and ordered 87% of clearly different pairs rightly. Its charge transition levels missed 12 by 0.29 eV (15%), the screened hybrid's by 0.27 (14%), and both ordered only 55% rightly. HSE06 had the measured type of doping in 24 of 26 cases, and the site, shape or spin in 10 of 14, some of them measured on thicker crystals, and two hosts' ionisation energies missed by 3% on average. Before doubtful measurements were set aside those were 25 of 29, 10 of 15 and, for three hosts, 6%. No formation energy was checked against a measurement. In r²SCAN+rVV10, and mostly in Mo and W dichalcogenides, a cell about twice as large moved formation energies and levels by 0.02 eV on average (under 1% of the mean energy or gap), though a shallow carrier's can move by 0.2. In that functional VASP repeated 49 formation energies to 0.02 eV on average (0.7% of their mean size), and 99 levels to under 0.01 eV (0.3% of the gap). In 59 cases from across this kind, a search with three times the starts found an HSE06 state that was over 0.1 eV lower (4% of a typical gap) at 10 of 195 charges, by up to 0.85 eV, though at none in a Mo or W dichalcogenide.", "definitions": "A defect counts as named while its guests stay near their sites and no other atom leaves its own by most of a bond. Other defects of the same atoms, such as swaps, weren't searched in full. Charge transition levels are thermodynamic, between the lowest shapes and spins found at each charge, and include the weakly screened energy of charging a sheet in vacuum. Of the band gaps, only the screened hybrid's and G₀W₀'s have that energy too, so a level just beyond another method's edge (a negative depth) can be inside a free sheet's gap. The screened hybrid's depths can be a few tenths of an eV too large, as its gap is mostly wider than G₀W₀'s and lacks spin–orbit coupling. A substrate or a dielectric would narrow the gap, and make donors and acceptors shallower. A carrier spreads over the cell if its mean weight on the outer half of the atoms is over 60% of that on all. A charge that is only such a carrier isn't counted, and a method that doesn't hold a charge has no value for its levels. A defect that is positive at mid-gap acts as a donor, and one that is negative as an acceptor, while a neutral one may still be a deep trap. There two charges are given where a level lies within 0.1 eV, and a neutral defect's spread carrier counts as given up. The screening length is 2π times the in-plane polarisability. One-electron levels are Kohn–Sham eigenvalues above that method's valence band, aligned by the far atoms with no charge correction. They're among the ten bands on either side of the last filled one, less those that spread over the cell. Without spin or spin–orbit coupling each holds two electrons. HSE06's solid reservoirs have r²SCAN+rVV10's cells, which are scaled to its own minimum unless they hold layers, chains or molecules. In a limit that is rich in one of the host's elements, the monolayer sets the other's, and no further compound is considered. A method in which the monolayer is unstable against its elements has no such limits. Heights count from the bent sheet, and nearest atoms are in Å from the defect's middle, with z along the normal. Moments are Hirshfeld's. A small v is a vacancy.", "notes": ["At the charge +2, r²SCAN+rVV10 didn't hold a further hole at the defect.", "At the charge +1, HSE06 didn't hold a further hole at the defect.", "In r²SCAN+rVV10 the level to the charge -2 lies well inside the conduction band, and isn't listed."], "host_values": {"lattice_constants_Å": {"HSE06": [3.159], "r²SCAN+rVV10": [3.17], "rev-vdW-DF2": [3.173]}, "bonds_in_HSE06_Å": {"W–S": [2.4]}, "band_gap_eV": {"HSE06": 2.36, "screened hybrid": 2.93, "r²SCAN+rVV10": 1.97, "rev-vdW-DF2": 1.86, "r²SCAN+rVV10 with spin–orbit coupling": 1.71, "G₀W₀ from r²SCAN, on HSE06's structure": 2.7}, "valence_band_from_the_vacuum_eV": {"HSE06": -6.11, "screened hybrid": -6.43, "r²SCAN+rVV10": -5.95, "rev-vdW-DF2": -5.93, "r²SCAN+rVV10 with spin–orbit coupling": -5.72}, "static_screening_length_in_r²SCAN+rVV10_Å": 37.7, "formation_energy_eV_per_formula_unit": {"HSE06": -2.74, "r²SCAN+rVV10": -2.55, "rev-vdW-DF2": -2.49}}, "formation_energy_when_neutral_eV": {"from bcc Mo, bcc W and α-S": {"HSE06": 2.86, "r²SCAN+rVV10": 2.84, "rev-vdW-DF2": 2.74, "r²SCAN+rVV10 in the large cell": 2.84}, "on the two limits": "They are lower bounds, since a guest's own compounds with the host's elements may form first, which can raise them by several eV.", "W-rich, with Mo from bcc Mo": {"HSE06": 1.48, "r²SCAN+rVV10": 1.57, "rev-vdW-DF2": 1.5}, "S-rich, with Mo from bcc Mo": {"HSE06": 0.11, "r²SCAN+rVV10": 0.29, "rev-vdW-DF2": 0.25}}, "energy_to_part_it_into_its_two_neutral_defects_eV": {"HSE06": 0.0, "r²SCAN+rVV10": 0.0, "rev-vdW-DF2": 0.0}, "charge_with_the_Fermi_level_at_mid_gap": {"HSE06": "0", "screened hybrid": "0", "r²SCAN+rVV10": "0", "rev-vdW-DF2": "0"}, "charges_stable_within_the_gap": {"HSE06": [0, -1], "screened hybrid": [0, -1]}, "charge_transition_levels": [{"transition": "(0/-1)", "from_the_vacuum_eV": {"HSE06": -4.33, "screened hybrid": -4.34, "r²SCAN+rVV10": -4.32, "rev-vdW-DF2": -4.32, "r²SCAN+rVV10 with spin–orbit coupling": -4.32, "r²SCAN+rVV10 in the large cell": -4.32}, "above_the_valence_band_eV": {"HSE06": 1.78, "screened hybrid": 2.09, "r²SCAN+rVV10": 1.63, "rev-vdW-DF2": 1.61, "r²SCAN+rVV10 with spin–orbit coupling": 1.4, "r²SCAN+rVV10 in the large cell": 1.63}, "below_the_conduction_band_eV": {"HSE06": 0.58, "screened hybrid": 0.84, "r²SCAN+rVV10": 0.34, "rev-vdW-DF2": 0.25, "r²SCAN+rVV10 with spin–orbit coupling": 0.31, "r²SCAN+rVV10 in the large cell": 0.35}}], "agreement_of_the_methods": "HSE06, r²SCAN+rVV10 and rev-vdW-DF2 agree on the sign of the formation energy from the elements, and span 0.12 eV, or 4% of the largest. HSE06, screened hybrid, r²SCAN+rVV10 and rev-vdW-DF2 agree on its charge at mid-gap. From the vacuum, the 4 functionals' (0/-1) levels span 0.02 eV, or 1% of HSE06's gap.", "states": [{"charge": 0, "method": "HSE06", "net_spin_μB": 0, "structure": "One Mo lies 0.05 Å along the normal and 0.07 Å sideways from a site of W, with 5 S at 2.38 (×3) and 2.39 (×2) Å and 6 W at 3.03 (×2), 3.13 (×2) and 3.20 (×2) Å. A site of S is empty, and around it W–W is 3.02 Å, against 3.16 Å in the perfect sheet. The two sites are 2.40 Å apart.", "Bader_charges_e": ["Mo +1.12"], "one_electron_levels_in_the_gap_eV": {"HSE06": ["1.80: empty, 37% on W, 33% on Mo, 30% on S", "1.94: empty, 59% on W, 33% on S, 9% on Mo"], "r²SCAN+rVV10 with spin–orbit coupling": ["1.11 (×2): empty", "1.31 (×2): empty"]}, "nearest_atoms": ["Mo 0.00 -0.87 -0.10", "S 1.54 -1.78 1.49", "S -1.54 -1.78 1.49", "S 0.00 0.87 -1.70", "S 1.55 -1.86 -1.62", "S -1.55 -1.86 -1.61", "W -1.51 1.76 -0.12", "W 1.51 1.76 -0.12", "S 3.05 0.87 1.49", "S -3.05 0.87 1.49", "S -1.53 3.53 1.49", "S 1.53 3.53 1.49", "W 3.12 -0.94 -0.06", "W -3.12 -0.94 -0.06", "W 1.57 -3.66 -0.02", "W -1.57 -3.66 -0.02"]}, {"charge": -1, "method": "HSE06", "net_spin_μB": 1, "structure": "One Mo lies 0.10 Å along the normal from a site of W, with 5 S at 2.38 (×4) and 2.40 Å and 6 W at 3.11 (×2), 3.13 (×2) and 3.15 (×2) Å. A site of S is empty, and around it W–W is 2.94 Å, against 3.16 Å in the perfect sheet. The two sites are 2.40 Å apart.", "largest_moments_μB": ["Mo 0.65", "W 0.11", "W 0.11"], "Bader_charges_e": ["Mo +1.12"], "one_electron_levels_in_the_gap_eV": {"HSE06": ["1.04: up, filled, 41% on W, 30% on S, 29% on Mo", "2.27: up, empty, 64% on W, 28% on S, 7% on Mo", "0.19: down, filled, 59% on W, 33% on S, 8% on Mo"], "r²SCAN+rVV10 with spin–orbit coupling": ["0.94: filled", "1.62 (×2): empty"]}, "charge_correction_eV": 0.79, "nearest_atoms": ["Mo 0.00 -0.91 -0.17", "S 1.53 -1.76 1.47", "S -1.53 -1.76 1.47", "S 0.00 0.89 -1.72", "S 1.60 -1.85 -1.65", "S -1.60 -1.85 -1.65", "W -1.47 1.83 -0.12", "W 1.47 1.83 -0.12", "S 3.03 0.92 1.48", "S -3.03 0.92 1.48", "S -1.51 3.59 1.50", "S 1.51 3.59 1.50", "W 3.13 -0.90 -0.06", "W -3.13 -0.90 -0.06", "W 1.58 -3.63 -0.05", "W -1.58 -3.63 -0.05"]}], "run_times": ["r²SCAN+rVV10 single point in our DFT code (48 atoms): 13 s on 4 vCPUs (AMD EPYC).", "r²SCAN+rVV10 rough relaxations of the search, up to eight in turn, in our DFT code, 15 runs (47 atoms): 37 to 1,688 s each on 4 vCPUs (AMD EPYC, Intel Xeon).", "relaxations with a learned potential, and not DFT (47 atoms): 7 s on one shared H100.", "relaxations with the learned potential PET-MAD, and not DFT (47 atoms): 53 s on 16 vCPUs (Intel Xeon).", "r²SCAN+rVV10 single point in our DFT code, 4 runs (107 to 108 atoms): 21 to 82 s each on 16 vCPUs (AMD EPYC).", "r²SCAN+rVV10 relaxation in our DFT code, 6 runs (107 atoms): 52 to 332 s each on 16 vCPUs (AMD EPYC, Intel Xeon).", "HSE06 single point in our DFT code (108 atoms): 15 s on one H200.", "HSE06 relaxation in our DFT code, 2 runs (107 atoms): 15 to 17 s each on one H200.", "HSE06 relaxation in our DFT code (107 atoms): 597 s on 16 vCPUs (Intel Xeon).", "HSE06 search for a lower electronic state in our DFT code, 2 runs (107 atoms): 28 to 33 s each on one H200.", "r²SCAN+rVV10 search for a lower electronic state in our DFT code, 2 runs (107 atoms): 172 to 339 s each on 16 vCPUs (AMD EPYC).", "screened hybrid single point in our DFT code (108 atoms): 20 s on one H200.", "screened hybrid single point with a search for a lower electronic state in our DFT code, 2 runs (107 atoms): 28 to 71 s each on one H200.", "rev-vdW-DF2 single point in our DFT code (108 atoms): 19 s on 16 vCPUs (AMD EPYC).", "rev-vdW-DF2 relaxation with a search for a lower electronic state in our DFT code, 2 runs (107 atoms): 67 to 130 s each on 16 vCPUs (AMD EPYC).", "r²SCAN+rVV10 spin–orbit single point in our DFT code (108 atoms): 9 s on one H200.", "r²SCAN+rVV10 spin–orbit single point with a search for a lower electronic state in our DFT code, 2 runs (107 atoms): 16 to 28 s each on one H200.", "r²SCAN+rVV10 single point in our DFT code (243 atoms): 12 s on one H100.", "r²SCAN+rVV10 relaxation in our DFT code, 2 runs (242 atoms): 20 to 26 s each on one H200."]}